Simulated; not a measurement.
{"formula": "Cs3Cr2Cl9", "space_group": "P6_3/mmc", "property": "lattice thermal conductivity", "of": {"temperature_K": 600}, "method": {"name": "the phonons' Boltzmann equation with three-phonon, four-phonon and isotope scattering but none by spins, and wave-like tunnelling between branches, on forces from r²SCAN+U+rVV10", "program": "The DFT code, phono3py 4.13 and FourPhonon 1.3, with our own scripts for the force constants", "known_error": "In our tests near 300 K, some in PBEsol, crystals that were too anharmonic for this method or had imaginary modes came out at 0.3 to 4 times the measured value."}, "notes": ["An element's sites are numbered in the order in which the structure lists them.", "Wavevectors q are in the reciprocal axes of the conventional cell.", "The remaining notes are on the crystal's structure and ground state.", "In our tests on five chlorides and bromides, the gap in r²SCAN with a U was up to 1.5 eV too narrow.", "r²SCAN+U+rVV10 can choose the wrong magnetic order, or give one to a crystal that really has none."], "caution": "Some of these results are doubtful; see the notes after them.", "values": {"conductivity_W_per_m_K": null}, "structure": {"cell": {"a": 7.155, "c": 17.73}, "sites": [["Cs", "2b", 0, 0, 0.25], ["Cs", "4f", "1/3", "2/3", 0.0771], ["Cr", "4f", "1/3", "2/3", 0.661], ["Cl", "6h", 0.5159, 0.0318, 0.25], ["Cl", "12k", 0.1776, 0.3552, 0.5914]], "relaxed_in": "r²SCAN+U+rVV10 (U = 1 eV on Cr)", "starting_structure": "a measured one from the Crystallography Open Database"}, "ground_state": {"method": "r²SCAN+U+rVV10", "program": "dft", "energy_above_hull_meV_per_atom": 0, "magnetic_order": "antiferromagnetic"}, "notes_on_the_results": {"notes": ["The conductivity isn't settled, since in displacements as large as thermal motion's at 600 K the cubic forces are 30.1% of the harmonic ones, and we trust force constants of the lattice at rest only up to 30%. The fitted force constants give no imaginary phonon.", "Its phonons' widths are on average 9.7% of their frequencies, where we trust this perturbation theory only up to 8%. Without four-phonon scattering, whose calculated rates are unsure once they are so high, the mean width would be 6.4%. The solution itself came to 0.43 W/(m K), as a mean over directions. That and the figures below may be far off, and count as no values. In our tests, crystals that were too anharmonic mostly came out at 0.4 to 0.9 times their measured conductivities, but CuI at 4 times. The force constants were fitted to the forces in 22 randomly displaced supercells, with Born charges found by perturbation theory with PBEsol+U, on the crystal as relaxed in that, with a U of 2.8 eV on Cr.", "By direction, the solution came to 0.43 W/(m K) in the plane of a and b, and 0.44 along c.", "The forces are those of the antiferromagnetic state that was calculated, at 0 K. Its spins then have less symmetry than the crystal, so the fit averages the force constants over their domains, and misses the harmonic forces by 0.4%. Heat that the spins carry is left out, and so is their scattering of phonons. That scattering would lower the lattice's part, above all where the spins are disordered. In our test at 300 K, MnF₂, MnO and MnTe, and NiO and Fe₂O₃ with a U, came out at 0.7 to 1.4 times their measured conductivities, but Cr₂O₃ at 3.4 times.", "The heat capacity is 1.45 MJ/(m³ K). In displacements as large as classical thermal motion's, the cubic forces are 30% of the harmonic ones. The strongest bonds set that figure, which says little of a loosely held atom. Over all the modes, most of which carry little heat, the phonons' widths are on average 9.7% of their frequencies, and would be 6.4% without four-phonon scattering. Four-phonon collisions make 20% of the scattering of those that carry the heat.", "Half of the heat is carried by phonons below 26 cm⁻¹, and nine tenths below 61, in a spectrum that reaches 372 and whose widest gap runs from 279 to 324. Half is carried by free paths of over 7.5 nm, in modes that hold 0.71% of the heat capacity. Half is carried by phonons that are faster than 1.5 km/s, and half by those that live longer than 3.9 ps. These medians follow whichever modes still carry the heat, so more scattering can raise them.", "By frequency, in steps of 20 cm⁻¹ from zero, the shares of the heat are 39, 36, 14, 4, 1 and 0%, with 5% above 120. By branch, counted from the lowest at each wavevector, the first 6 carry 21, 22, 16, 6, 12 and 5%, and the other 78 together 18%.", "These are the 8 modes with the largest shares of the heat on this mesh of 243 wavevectors, each with its number of equivalent wavevectors, its frequency, speed and lifetime, and their joint share: branch 3 at q = (1/9, 0, 0), ×6, 18 cm⁻¹, 2.9 km/s, 10 ps, 6.9%; branch 2 at q = (1/9, 0, 1/3), ×12, 16 cm⁻¹, 1.7 km/s, 11 ps, 5.0%; branch 2 at q = (1/9, 0, 0), ×6, 10 cm⁻¹, 1.6 km/s, 24 ps, 5.0%; branch 1 at q = (1/9, 0, 1/3), ×12, 14 cm⁻¹, 1.6 km/s, 12 ps, 4.9%; branch 1 at q = (1/9, 0, 0), ×6, 9 cm⁻¹, 1.5 km/s, 24 ps, 4.6%; branch 5 at q = (1/9, 0, 1/3), ×12, 24 cm⁻¹, 2.1 km/s, 4.9 ps, 3.4%; branch 3 at q = (0, 0, 1/3), ×2, 18 cm⁻¹, 2.8 km/s, 10 ps, 2.6%; branch 5 at q = (2/9, 0, 1/3), ×12, 37 cm⁻¹, 2.5 km/s, 3.1 ps, 2.2%. The modes nearest Γ also stand for the longer waves that the mesh misses, so their shares, and those of the lowest frequencies, depend on the mesh. The four-phonon rates are sampled at random, so the lifetime and share of a mode that is scattered mostly that way can be far off.", "It would be 21% higher without four-phonon scattering, the same with one isotope of each element, and 1% lower by relaxation times, which treat every collision as resisting the flow. Tunnelling between modes gives 36% of it, or 0.16 W/(m K), which is left out of the shares of the heat above. Our own correction for the longest sound waves, which phono3py's mesh samples poorly, gives 10% of the conductivity. In grains of 100 nm, whose walls scatter every phonon, it is 0.40 W/(m K), or 93% as much. That includes 0.16 W/(m K) of tunnelling, which was calculated again with the walls' scattering added to the modes' widths. Of the heat in those grains, tunnelling aside, half is carried below 28 cm⁻¹ and nine tenths below 66, and the lowest three branches carry 55%. With tunnelling, the conductivity within such a grain is 0.39 W/(m K) along a, 0.39 along b and 0.41 along c. Tunnelling isn't calculated again for the mean values without four-phonon scattering and with one isotope of each element, but is held at 0.16 W/(m K).", "By the fitted force constants, the lowest optical mode at Γ is 26 cm⁻¹, moving the atoms mostly perpendicular to c, with 46% of its kinetic energy on Cs (24% on Cs1 and 22% on Cs2), 40% on Cl (23% on Cl2 and 17% on Cl1) and 15% on Cr; and the lowest mode of the waves that double the cell, at A, is 14 cm⁻¹, moving the atoms mostly perpendicular to c, with 49% of its kinetic energy on Cs (33% on Cs2 and 16% on Cs1), 38% on Cl (26% on Cl2 and 13% on Cl1) and 12% on Cr. Under 40 cm⁻¹ the fit can be off by tens of cm⁻¹, and can hide a weak instability. A mode can be low because its atoms are heavy, so these shares needn't show which atom is held most loosely.", "At 600 K its phonons are strongly damped. Heat then also shifts their frequencies, which is left out, and can change the value by a third or more.", "A separate calculation of its harmonic spectrum, by frozen waves, found no imaginary mode at its own wavevectors."]}, "run_times": {"this_property": ["Drawing of randomly displaced supercells: 3 s on 4 vCPUs (AMD EPYC).", "r²SCAN+U+rVV10 single point, 26 runs (spin-polarised): from 51 s (168 atoms, 1 k-point) to 4.5 min (280 atoms, 2 k-points) on 16 vCPUs (AMD EPYC), summing to 50 min.", "PBEsol+U single point, 2 runs (56 atoms, spin-polarised): 15 s (8 k-points) and 32 s (30 k-points) on 16 vCPUs (AMD EPYC).", "PBEsol+U relaxation (56 atoms, 8 k-points, spin-polarised, 6 steps): 28 s on 16 vCPUs (AMD EPYC).", "PBEsol+U single point with band energies, 2 runs (56 atoms, 30 k-points, spin-polarised): 78 s (bands at 30 k-points) and 86 s (bands at 29 k-points) on 16 vCPUs (AMD EPYC).", "PBEsol+U DFPT permittivity and Born charges with their ground state (56 atoms, 12 k-points, further k-points of its own for the field's response, spin-polarised): 2.5 min on 16 vCPUs (AMD EPYC).", "phono3py and FourPhonon, phonon Boltzmann transport with three-phonon scattering and randomly sampled four-phonon processes, after a fit of force constants to given forces (28 atoms, 243 three-phonon q-points): 4.1 min on 16 vCPUs (AMD EPYC).", "Together these used 16 vCPU-hours."]}}